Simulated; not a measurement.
{"formula": "C15H12N2O4", "space_group": "P-1", "property": "relaxed structure and formation energy", "method": {"name": "r²SCAN+rVV10", "program": "dft", "known_error": "On molecular and organic crystals with hydrogen in our tests, none with a Hubbard U, it put 14 formation energies 0.1 eV per atom below their measured enthalpies, and made volumes 5% too small, on average. Its competing phases and elements may have used any of our builds. Put on one zero, their energies agreed within 0.13 meV per atom in nine of ten, but about one magnetic run in fifty ended in another state."}, "notes": ["The hull is built from a list of measured and predicted phases of these elements, in the same method. Most of those were relaxed by a learned potential and then loosely by DFT, which in a few left the potential's cell as it was.", "The formation energy leaves out zero-point energy, which matters with so much hydrogen, and in our tests those of compounds rich in N–H bonds lay 0.06 to 0.19 eV per atom below their measured enthalpies.", "The cohesive energy is relative to free atoms, and not to free molecules.", "An organic compound can lie far above the hull and still keep, since its bonds change only over high barriers.", "The groups are judged by their atoms' distances, and leave out bonds to metals.", "A label such as C1 counts that element's sites, in the structure's order.", "The formation energy is relative to graphite, H₂ molecules, O₂ molecules and N₂ molecules.", "Our list of phases has no other structure of this formula, so none was compared."], "caution": "Some of these results are doubtful; see the notes after them.", "values": {"formation_energy_eV_per_atom": -0.115, "energy_above_hull_meV_per_atom": 345, "cohesive_energy_eV_per_atom": 5.1, "band_gap_eV": 1.95, "gap_is_direct": true, "least_direct_gap_eV": 1.95, "density_g_per_cm3": 1.5, "volume_Å3_per_atom": 9.5, "magnetic_order": "none", "covalent_groups_of_non_metals_per_formula_unit": {"C15H12N2O4": 1}, "dimensions_of_bonding": 0, "is_polar": false, "nearest_neighbours_Å": {"H–N": 1.02, "C–H": 1.08, "C–O": 1.22, "O–N": 1.23, "C–C": 1.38}, "neighbours": {"C1": "1 O at 1.37 Å and 2 C at 1.39 Å", "C2": "1 O at 1.22 Å, 1 N at 1.35 Å (O–C–N 134°) and 1 C at 1.54 Å", "C3": "1 H at 1.09 Å, 1 O at 1.40 Å and 2 C at 1.54 and 1.58 Å", "C4, C5, C6, C7, C8, C9, C10, C14 and C15": "1 H at 1.08 Å and 2 C at 1.38 to 1.40 Å (C–C–C 118 to 121°)", "C11": "1 H at 1.09 Å, 1 N at 1.47 Å and 2 C at 1.49 and 1.58 Å", "C12": "3 C (1 at 1.39, 1 at 1.40 and 1 at 1.49 Å)", "C13": "2 C at 1.39 Å and 1 N at 1.45 Å", "H1, H2, H3, H4, H5, H7, H8, H9, H10, H11 and H12": "1 C at 1.08 to 1.09 Å", "H6": "1 N at 1.02 Å, facing 1 O at 1.93 Å (N–H···O 153°)", "O1": "2 C at 1.37 and 1.40 Å (119° apart)", "O2": "1 C at 1.22 Å", "O3 and O4": "1 N at 1.23 Å", "N1": "1 H at 1.02 Å and 2 C at 1.35 and 1.47 Å (C–N–C 96°)", "N2": "2 O at 1.23 Å (124° apart) and 1 C at 1.45 Å"}, "lowest_mixture_of_other_formulas": [{"formula": "C", "share_of_atoms": 0.439}, {"formula": "(NH4)2CO3·H2O", "space_group": "Pnma", "share_of_atoms": 0.258, "formation_energy_eV_per_atom": -0.855, "structure_is_from": "OQMD"}, {"formula": "NH3·H2O", "space_group": "Pbca", "share_of_atoms": 0.212, "formation_energy_eV_per_atom": -0.675}, {"formula": "H2O", "space_group": "R-3", "share_of_atoms": 0.091, "formation_energy_eV_per_atom": -1.067, "structure_is_from": "the Materials Project"}], "energy_above_that_mixture_meV_per_atom": 345}, "structure": {"cell": {"a": 6.064, "b": 9.626, "c": 11.602, "alpha": 77.34, "beta": 73.21, "gamma": 79.47}, "sites": [["C", "2i", -0.0111, 0.1957, 0.4205], ["C", "2i", 0.0231, 0.9605, 0.8413], ["C", "2i", 0.0777, 0.0606, 0.2598], ["C", "2i", 0.1113, 0.6502, 0.4299], ["C", "2i", 0.0923, 0.2931, 0.6055], ["C", "2i", 0.1648, 0.699, 0.5212], ["C", "2i", 0.1639, 0.3967, 0.1108], ["C", "2i", 0.1943, 0.1387, 0.454], ["C", "2i", 0.2015, 0.5342, 0.1122], ["C", "2i", 0.2434, 0.1878, 0.5471], ["C", "2i", 0.2744, 0.1273, 0.15], ["C", "2i", 0.3108, 0.277, 0.1489], ["C", "2i", 0.3895, 0.5497, 0.1517], ["C", "2i", 0.4658, 0.5678, 0.8058], ["C", "2i", 0.4934, 0.2964, 0.1925], ["H", "2i", 0.0203, 0.3813, 0.079], ["H", "2i", 0.0898, 0.6287, 0.0833], ["H", "2i", 0.1366, 0.9613, 0.3153], ["H", "2i", 0.1334, 0.3298, 0.6778], ["H", "2i", 0.2281, 0.5651, 0.388], ["H", "2i", 0.1881, 0.1006, 0.9784], ["H", "2i", 0.3232, 0.6563, 0.5493], ["H", "2i", 0.3159, 0.0581, 0.4083], ["H", "2i", 0.3237, 0.5515, 0.7734], ["H", "2i", 0.4014, 0.1427, 0.5748], ["H", "2i", 0.3966, 0.7964, 0.7746], ["H", "2i", 0.4387, 0.0563, 0.1405], ["O", "2i", 0.0775, 0.8437, 0.6698], ["O", "2i", 0.1861, 0.0177, 0.8411], ["O", "2i", 0.3157, 0.7964, 0.1058], ["O", "2i", 0.3899, 0.2955, 0.8202], ["N", "2i", 0.1381, 0.1088, 0.0691], ["N", "2i", 0.441, 0.6932, 0.146]], "relaxed_in": "r²SCAN+rVV10", "before_relaxation": {"source": "a measured one from the Crystallography Open Database", "space_group": "P-1", "cell": {"a": 6.155, "b": 9.801, "c": 11.93, "alpha": 80.55, "beta": 75.17, "gamma": 82.19}, "sites": [["C", "2i", 0.0052, 0.1964, 0.4166], ["C", "2i", 0.0208, 0.9567, 0.8431], ["C", "2i", 0.0801, 0.0673, 0.2555], ["C", "2i", 0.0815, 0.6603, 0.4319], ["C", "2i", 0.1077, 0.2836, 0.6032], ["C", "2i", 0.136, 0.7039, 0.5241], ["C", "2i", 0.1654, 0.3847, 0.1157], ["C", "2i", 0.1992, 0.1401, 0.45], ["C", "2i", 0.1991, 0.5208, 0.1157], ["C", "2i", 0.2471, 0.1856, 0.5453], ["C", "2i", 0.2757, 0.1269, 0.155], ["C", "2i", 0.3109, 0.2761, 0.1519], ["C", "2i", 0.3818, 0.547, 0.1517], ["C", "2i", 0.4728, 0.5581, 0.8096], ["C", "2i", 0.4911, 0.307, 0.1904], ["H", "2i", 0.0426, 0.3656, 0.0909], ["H", "2i", 0.1, 0.5934, 0.0917], ["H", "2i", 0.1281, 0.9811, 0.301], ["H", "2i", 0.1414, 0.3124, 0.6668], ["H", "2i", 0.1757, 0.5914, 0.3932], ["H", "2i", 0.184, 0.091, 0.9977], ["H", "2i", 0.268, 0.6661, 0.5464], ["H", "2i", 0.2966, 0.0732, 0.4101], ["H", "2i", 0.3517, 0.5382, 0.7838], ["H", "2i", 0.3774, 0.1478, 0.5694], ["H", "2i", 0.4113, 0.765, 0.7834], ["H", "2i", 0.4171, 0.0661, 0.1496], ["O", "2i", 0.0633, 0.8387, 0.6751], ["O", "2i", 0.1876, 0.0075, 0.8466], ["O", "2i", 0.2998, 0.7834, 0.1105], ["O", "2i", 0.4079, 0.2871, 0.825], ["N", "2i", 0.1469, 0.0992, 0.0743], ["N", "2i", 0.4265, 0.6913, 0.1464]]}}, "measured": ["Measured at 296 K: a = 6.155 Å, b = 9.801 Å, c = 11.930 Å, α = 80.55°, β = 75.17° and γ = 82.19° (Acta Crystallographica E, 2007; COD 2214971). The relaxed volume is 8.1% smaller. In the measured cell, the relaxed fractional coordinates put every atom but H within 0.20 Å of its measured place, and every H within 0.39 Å. A measured place of H is often rough, above all where it was found with X-rays, which hardly see H and put it too near the atom that it is bonded to."], "notes_on_the_results": {"notes": ["DFT reaches this structure both by itself and after a learned potential has taken the relaxation's first steps. No distortion of lower symmetry was looked for, except any that an order of spins or orbitals brings, so the crystal may be unstable against one.", "Its volume ends 8% smaller than in the measured structure from which it began. The calculation leaves out thermal and zero-point expansion.", "The strongest bonds, judged by their lengths, form separate C₁₅H₁₂O₄N₂ groups, and the shortest contact between those is H–O at 1.93 Å. Between atoms other than H it is C–O at 2.87 Å.", "No moments survive from a start with parallel spins.", "The band gap is direct, at the zone-boundary point k = (0.5, 0.5, 0.5). The conduction bands are as low at the zone-boundary point k = (0.5, 0, 0.5), to within 0.01 eV. Here k is in the reciprocal axes of the conventional cell.", "In our tests on crystals of molecules, so narrow a gap in r²SCAN+rVV10 was typically 25 to 40% narrower than HSE06's, which may itself be too narrow."]}, "run_times": {"relaxation_and_ground_state": ["The learned potential PET-MAD, first guess at the structure, which DFT may not use (66 atoms): 44 s on 4 vCPUs (AMD EPYC).", "r²SCAN+rVV10 single point, 2 runs (66 atoms, spin-polarised): 17 s (16 k-points) and 22 s (18 k-points) on 16 vCPUs.", "r²SCAN+rVV10 relaxation, 4 runs (66 atoms): from 11 s (16 k-points, 2 steps) to 48 s (18 k-points, 17 steps) on 16 vCPUs, summing to 2.2 min.", "r²SCAN+rVV10 single point with band energies, 2 runs (66 atoms, 16 k-points): 20 s (bands at 38 k-points) and 23 s (bands at 82 k-points) on 16 vCPUs (AMD EPYC).", "Together these used 61 vCPU-minutes."]}}